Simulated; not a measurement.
{"material": "amorphous Tm₀.₇B₀.₃O₁.₅ on 4H-SiC", "family": "amorphous insulators on GaN and silicon carbide", "design": {"channel": "4H-SiC", "host": "Tm", "guest": "B", "share": 0.3, "nitrogen": 0}, "what": "one cell of amorphous Tm₀.₇B₀.₃O₁.₅", "formula": "Tm28B12O60", "method": "Quenched from the melt with the learned potential PET-MAD, which also gave the vibrations, and relaxed with its cell in r²SCAN (our DFT code). The gap with vibrations is from one snapshot, so its difference from the gap at rest is noisy. A gap is at Γ. It passes over one filled level for every 20 anions, and up to as many empty ones that are spread over fewer than ten atoms. The optical permittivity is from r²SCAN in VASP.", "check_against_measurements": {"summary": "Barriers for holes were compared with 18 photoemission values from three groups, mostly of simple oxides on GaN. A change of insulator within one group's values was 0.63 eV off, against 1.03 eV for predicting no change, but among the metal oxides alone it was hardly better than predicting no change. Barriers for electrons failed the same check (1.6 eV off, no better than no change), and oxynitrides, the interface's own dipole and the other properties are unchecked.", "properties": {"barrier for holes": {"bar": "missed, with an error in a change of 0.63 eV, where 0.5 was allowed and predicting no change gives 1.03", "least_change_taken_as_resolved": "0.65 eV"}}, "failed": {"barrier for electrons": "an error in a change of 1.63 eV, against a bar of 0.50 and 1.60 for predicting no change"}}, "known_limit": "Against 12 measured cases on GaN and SiC, ten of this method's conduction edges were within about 0.8 eV, as often high as low. MgO's was about 3 eV too low, and that of an oxide of Al and Ti 1.5 eV too high. So a change in the barrier for electrons between insulators was no better than predicting none. Where our DFT code holds a lanthanide's 4f shell in the core, it uses pslibrary's PAW files with an added f projector. That projector was set by agreement with VASP, so a repeat in VASP isn't wholly independent.", "caveats": ["The learned potential treated Tm as Lu. DFT has Tm with its 4f shell in the core, so the edges leave out any 4f levels.", "By our own rule, a cell is partly crystallised if its cations' strongest Bragg peak is over half a perfect crystal's. Glassy ones have 0.15 to 0.4 of it, and some lie between.", "The hybrid's gaps of these glasses can miss those of real films by about 2 eV either way. Silica's is 9.9 eV against a measured 8.9 (Afanas'ev and Stesmans, 2000), and MgO's barriers on GaN are 2.3 eV for holes and 0.1 for electrons, against a measured 1.2 and 2.8 (Supardan and colleagues, 2019)."], "quench_ps": 13.8, "partly_crystallised": false, "density_g_cm3": 7.532, "optical_permittivity_zz": 3.364, "gap_ev": {"r2scan": 4.647, "hse06": 5.696, "dielectric_dependent_pbe0": 6.879, "dielectric_dependent_pbe0_with_vibrations": 6.612}, "cations": {"B": {"anions_around": 3.167, "median_bond_angstrom": 1.387}, "Tm": {"anions_around": 6.821, "median_bond_angstrom": 2.263}}, "largest_force_left_ev_angstrom": 0.063, "structure_from_learned_potential": {"lattice_angstrom": [[10.915, 0.0, 0.0], [0.0, 10.915, 0.0], [0.0, 0.0, 10.915]], "sites_fractional": [["O", 0.8486, 0.822, 0.907], ["B", 0.291, 0.0355, 0.9227], ["Tm", 0.3985, 0.7258, 0.8771], ["B", 0.7458, 0.887, 0.2086], ["O", 0.3935, 0.3286, 0.8374], ["O", 0.9607, 0.2779, 0.7764], ["O", 0.079, 0.5005, 0.1587], ["B", 0.8726, 0.5498, 0.5353], ["B", 0.0921, 0.0671, 0.5218], ["Tm", 0.723, 0.7729, 0.4275], ["O", 0.5761, 0.9745, 0.7131], ["O", 0.0151, 0.9251, 0.197], ["Tm", 0.9346, 0.7157, 0.7654], ["Tm", 0.6853, 0.9205, 0.8762], ["O", 0.3282, 0.4923, 0.512], ["O", 0.1244, 0.4314, 0.6064], ["O", 0.638, 0.4639, 0.6563], ["O", 0.5762, 0.0234, 0.1563], ["Tm", 0.1594, 0.2657, 0.7618], ["O", 0.8094, 0.0289, 0.7473], ["Tm", 0.6711, 0.3958, 0.4671], ["B", 0.9233, 0.9766, 0.7478], ["O", 0.0971, 0.6888, 0.3417], ["O", 0.0783, 0.1625, 0.5985], ["O", 0.0326, 0.5408, 0.7649], ["Tm", 0.1634, 0.9172, 0.7357], ["O", 0.6161, 0.9796, 0.5003], ["Tm", 0.6374, 0.6412, 0.718], ["O", 0.9725, 0.6601, 0.0604], ["Tm", 0.0934, 0.8875, 0.3625], ["O", 0.4385, 0.796, 0.1953], ["O", 0.8515, 0.5191, 0.1665], ["Tm", 0.8682, 0.1714, 0.9071], ["O", 0.5804, 0.7878, 0.5888], ["O", 0.4229, 0.1128, 0.3161], ["O", 0.2727, 0.2631, 0.1524], ["O", 0.1934, 0.3568, 0.4087], ["Tm", 0.4506, 0.3929, 0.6662], ["O", 0.0993, 0.7671, 0.8675], ["O", 0.1605, 0.3762, 0.9426], ["O", 0.2882, 0.2976, 0.605], ["Tm", 0.6167, 0.1201, 0.3361], ["Tm", 0.9132, 0.0894, 0.2378], ["O", 0.0036, 0.0159, 0.8367], ["Tm", 0.8102, 0.4044, 0.7776], ["O", 0.9199, 0.7801, 0.4142], ["B", 0.3528, 0.7967, 0.2871], ["O", 0.7609, 0.9513, 0.3154], ["O", 0.9511, 0.5636, 0.4364], ["B", 0.9864, 0.6783, 0.3964], ["O", 0.0239, 0.072, 0.4136], ["O", 0.153, 0.6511, 0.6189], ["Tm", 0.3802, 0.2967, 0.3149], ["O", 0.5907, 0.7507, 0.8928], ["O", 0.7391, 0.1626, 0.1716], ["O", 0.2732, 0.8918, 0.2887], ["O", 0.7831, 0.2146, 0.464], ["O", 0.6824, 0.091, 0.9704], ["O", 0.9601, 0.8871, 0.6695], ["Tm", 0.9813, 0.2854, 0.4657], ["O", 0.8127, 0.3481, 0.9696], ["O", 0.374, 0.4849, 0.2247], ["O", 0.5467, 0.262, 0.5435], ["O", 0.3285, 0.8201, 0.725], ["O", 0.6135, 0.5469, 0.0899], ["Tm", 0.0854, 0.2953, 0.1139], ["Tm", 0.6848, 0.1382, 0.6198], ["Tm", 0.3573, 0.4016, 0.0239], ["Tm", 0.2196, 0.5384, 0.3254], ["O", 0.5865, 0.327, 0.3034], ["B", 0.2377, 0.3909, 0.5323], ["Tm", 0.6973, 0.3672, 0.1266], ["O", 0.8182, 0.6476, 0.5934], ["B", 0.9646, 0.5582, 0.1391], ["O", 0.8576, 0.4295, 0.5639], ["B", 0.1062, 0.5443, 0.6612], ["O", 0.6391, 0.5943, 0.3994], ["O", 0.7728, 0.9487, 0.0998], ["B", 0.5826, 0.9151, 0.603], ["Tm", 0.3461, 0.6876, 0.5819], ["O", 0.3074, 0.593, 0.9788], ["Tm", 0.5303, 0.2022, 0.8963], ["O", 0.4413, 0.5988, 0.7297], ["O", 0.7876, 0.5921, 0.8401], ["O", 0.9746, 0.2726, 0.2746], ["O", 0.9895, 0.1306, 0.0563], ["O", 0.2263, 0.9556, 0.9961], ["O", 0.4106, 0.0547, 0.9587], ["Tm", 0.0239, 0.9018, 0.0074], ["O", 0.6818, 0.2486, 0.7767], ["O", 0.3527, 0.7022, 0.3734], ["O", 0.7124, 0.7665, 0.2125], ["Tm", 0.3844, 0.0061, 0.1587], ["Tm", 0.1207, 0.5735, 0.9496], ["B", 0.6853, 0.0634, 0.0998], ["O", 0.163, 0.9651, 0.5416], ["Tm", 0.7617, 0.6582, 0.0292], ["O", 0.5277, 0.305, 0.05], ["O", 0.2424, 0.0868, 0.8183], ["Tm", 0.5239, 0.6159, 0.2414]]}, "structure_after_r2scan": {"lattice_angstrom": [[10.709, 0.016, 0.025], [0.016, 11.142, 0.048], [0.025, 0.048, 10.753]], "sites_fractional": [["O", 0.84, 0.8237, 0.9029], ["B", 0.2977, 0.0209, 0.9103], ["Tm", 0.3727, 0.7544, 0.9305], ["B", 0.73, 0.8809, 0.2138], ["O", 0.3844, 0.3256, 0.8333], ["O", 0.9635, 0.2698, 0.7597], ["O", 0.0587, 0.4914, 0.1553], ["B", 0.8978, 0.5475, 0.5238], ["B", 0.1113, 0.0535, 0.5185], ["Tm", 0.7396, 0.7638, 0.4335], ["O", 0.5637, 0.9987, 0.7242], ["O", 0.0225, 0.9174, 0.1907], ["Tm", 0.9289, 0.7158, 0.7599], ["Tm", 0.6728, 0.9194, 0.8794], ["O", 0.3139, 0.5028, 0.4962], ["O", 0.1453, 0.4342, 0.6388], ["O", 0.6528, 0.4667, 0.6644], ["O", 0.5608, 0.0388, 0.1664], ["Tm", 0.1713, 0.2623, 0.7588], ["O", 0.8046, 0.0281, 0.7375], ["Tm", 0.6889, 0.4115, 0.4684], ["B", 0.9202, 0.9743, 0.7393], ["O", 0.1418, 0.6963, 0.3662], ["O", 0.1009, 0.1461, 0.5971], ["O", 0.0111, 0.5336, 0.7722], ["Tm", 0.1668, 0.9123, 0.7379], ["O", 0.6017, 0.0069, 0.51], ["Tm", 0.6257, 0.6482, 0.7224], ["O", 0.9502, 0.6525, 0.0673], ["Tm", 0.1271, 0.8894, 0.3467], ["O", 0.4163, 0.7555, 0.1481], ["O", 0.8295, 0.5123, 0.181], ["Tm", 0.8642, 0.1663, 0.895], ["O", 0.6333, 0.8186, 0.6132], ["O", 0.4208, 0.145, 0.3372], ["O", 0.254, 0.2431, 0.1301], ["O", 0.1644, 0.3623, 0.4251], ["Tm", 0.4555, 0.4092, 0.6726], ["O", 0.0889, 0.7548, 0.872], ["O", 0.1546, 0.3764, 0.9355], ["O", 0.3053, 0.3058, 0.5844], ["Tm", 0.6184, 0.1252, 0.342], ["Tm", 0.9133, 0.0743, 0.2376], ["O", 0.0007, 0.0123, 0.8308], ["Tm", 0.8246, 0.4128, 0.7807], ["O", 0.944, 0.7823, 0.4051], ["B", 0.3739, 0.8056, 0.2568], ["O", 0.754, 0.9426, 0.3213], ["O", 0.981, 0.5698, 0.4263], ["B", 0.0181, 0.6871, 0.4024], ["O", 0.0405, 0.0608, 0.409], ["O", 0.1326, 0.6513, 0.6328], ["Tm", 0.4024, 0.3183, 0.3851], ["O", 0.5766, 0.7518, 0.9012], ["O", 0.7394, 0.1577, 0.1728], ["O", 0.3046, 0.9111, 0.2536], ["O", 0.7846, 0.2115, 0.4647], ["O", 0.6756, 0.0901, 0.9713], ["O", 0.9599, 0.8855, 0.6632], ["Tm", 0.9855, 0.2614, 0.4666], ["O", 0.8471, 0.3438, 0.9794], ["O", 0.3622, 0.4696, 0.237], ["O", 0.5478, 0.2866, 0.5369], ["O", 0.3279, 0.8074, 0.7349], ["O", 0.5989, 0.5358, 0.0857], ["Tm", 0.059, 0.2873, 0.0946], ["Tm", 0.6835, 0.153, 0.6242], ["Tm", 0.3507, 0.3936, 0.0297], ["Tm", 0.1886, 0.5161, 0.3132], ["O", 0.5975, 0.3434, 0.3054], ["B", 0.2314, 0.4022, 0.5366], ["Tm", 0.6932, 0.3614, 0.122], ["O", 0.8362, 0.6395, 0.582], ["B", 0.9412, 0.5509, 0.1428], ["O", 0.8814, 0.4289, 0.5497], ["B", 0.0996, 0.5427, 0.678], ["O", 0.6378, 0.5964, 0.4125], ["O", 0.7506, 0.9414, 0.1023], ["B", 0.5914, 0.9383, 0.615], ["Tm", 0.3262, 0.6932, 0.5726], ["O", 0.2985, 0.5861, 0.9776], ["Tm", 0.5198, 0.1913, 0.886], ["O", 0.4401, 0.5976, 0.6977], ["O", 0.7792, 0.595, 0.8451], ["O", 0.9744, 0.2549, 0.272], ["O", 0.9825, 0.1141, 0.0503], ["O", 0.2291, 0.9238, 0.9544], ["O", 0.411, 0.041, 0.9636], ["Tm", 0.0131, 0.8948, 0.9991], ["O", 0.6875, 0.2549, 0.7883], ["O", 0.3959, 0.7433, 0.3682], ["O", 0.6978, 0.7622, 0.2199], ["Tm", 0.3657, 0.081, 0.1647], ["Tm", 0.1077, 0.567, 0.9535], ["B", 0.6743, 0.0651, 0.1034], ["O", 0.1825, 0.9514, 0.5362], ["Tm", 0.7398, 0.6606, 0.03], ["O", 0.5204, 0.2885, 0.0465], ["O", 0.254, 0.0846, 0.8108], ["Tm", 0.5146, 0.6044, 0.249]]}, "run_times": ["r²SCAN and HSE06 on the channel's crystal in our DFT code (8 atoms): 8 s on 16 vCPUs (Intel Xeon).", "melt, quench and vibrations of the glass with PET-MAD, 6 runs (100 atoms): 1,548 to 2,704 s each on 4 vCPUs (AMD EPYC).", "r²SCAN relaxation of the glass in our DFT code, 6 runs (100 atoms): 203 to 672 s each on 16 vCPUs (Intel Xeon).", "levels of the glass in our DFT code, once with HSE06 and twice with dielectric-dependent PBE0, 6 runs (100 atoms): 227 to 476 s each on 16 vCPUs (Intel Xeon).", "melt and quench of the insulator on the channel with PET-MAD, 10 runs (280 atoms): 1,419 to 1,628 s each on 16 vCPUs (AMD EPYC).", "r²SCAN relaxation of the stack in our DFT code, 10 runs (376 atoms): 311 to 548 s each on 16 vCPUs (Intel Xeon)."]}